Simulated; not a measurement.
{"property": "cleavage", "host": "NbC", "host_structure": "rock-salt", "plane": "(1 1 0)", "series": ["The cleavage of rock-salt NbC", "The cleavage of rock-salt crystals on (1 1 0)"], "definition": "The work of separation is the energy to part the crystal at a cut, per unit area, and so is the sum of the two new faces' energies. The rigid one moves the two sides apart with no atom relaxed, and the traction is its slope with the opening. The cut is the one with the lowest relaxed work that was found in the plane's own cell, and the lowest work also counts any wider cell that was searched. Griffith's toughness is the stress intensity at which a sharp mode-I crack on this plane releases the lowest work, by anisotropic elasticity in plane strain. It is given as a range over the directions of the crack's front. It leaves out lattice trapping and plastic flow, so a ductile metal's real toughness is far higher. The z axis is the plane's normal, so a slab's upper face is (1 1 0).", "method": "r²SCAN in VASP 6.6.1 (a patched build), on 20 atoms that are 15.8 Å thick, in a cell of 3.17 × 4.48 Å, with about 12.5 Å of vacuum once they're apart. The learned potential PET-MAD ranked 2 cuts of the plane's own cell, and searched the lowest for other forms, in 34 relaxations from shakes and bursts of heat. It searched 3 doubled cells likewise, for reconstructions and stepped cuts, in 910 more. r²SCAN then relaxed the starts that are listed, and every value and structure here is DFT's. No atom was added or removed, and a reconstruction of a longer period would be missed. Proposed forms in which a layer peels off were left out, since in a metastable crystal they begin another phase. So were clean faces on which the search's heat or hard shakes had put an atom on another element's site, or sunk one metal below another, which takes diffusion. The slab's middle, with 4 of its atoms, was held as in the crystal. The rest was relaxed on 64 k-points, and the energy is on 144 k-points, with Methfessel–Paxton smearing of 0.2 eV and, where its faces differ, a dipole correction. A relaxation had that only if the slab has a gap and its two vacuum levels differ by over 1 eV. The closed cell has the same points in the plane, and its cut was opened by lengthening its third vector, with fewer points along that as it opens, which can move the curve's tail by up to 3% of the work. All values are from plane waves to 600 eV and the PAW datasets Nb_sv_GW and C_GW_new. Stresses were corrected for the basis's Pulay stress. Moments, parallel on each face, were tried on any d elements among the atoms that lose bonds, and then also on any C or N that loses about three or more. A magnetic state is given if it's over 4 meV lower, so where moments are just setting in, a traction can be too high by a few per cent of the peak. PBEsol, RPBE and r²SCAN+rVV10 repeated the key energies, and the traction at r²SCAN's peak, as single points on its structures, strained to their own lattices, but for r²SCAN+rVV10, which is on r²SCAN's. The other functionals had the starting moments of r²SCAN's magnetic states, and tried no others. Bader's charges are from critic2. Neighbours are listed out to 2.73 Å, or to 1.22 times the nearest one's distance if that is more, and gaps are those on the k-mesh. There is no spin–orbit coupling, zero-point motion or temperature.", "known_errors": "The main method missed its check against published measurements, most of them taken from abstracts or at second hand: Griffith's toughness was off by 64% (1.3 MPa√m) at the median of 12 measured planes of metallic crystals, and too low in 9, as plastic flow adds to the real one, and the order was right in 60% of the pairs whose measurements differ by over 30%. The plane of lowest toughness was one that is seen to cleave most readily in 36 of 47 crystals. In a sample of planes, a finer k-mesh or a thicker slab moved the work by under 1%, but by 3% where a face reconstructs deeply. Single points in a second code, our DFT code, on the same structures gave most works within 2%, and all within about 4%. With dispersion a slab still attracts its images: twice the vacuum raised such functionals' works by up to 0.013 J/m², which is 3% of a layered crystal's. A harder search of the wider cells was then added wherever a wider form competes, except in metallic elements, but such a plane may have a still lower one. The traction is that of the cut of the lowest rigid work, and on the learned potential another cut's peak is over 10% lower in 4% of planes.", "doubts": ["Some of these results are doubtful; see the notes after them."], "rigid_work_of_separation_J_per_m2": {"r2SCAN": 7.35, "PBEsol": 7.66, "RPBE": 6.44, "r2SCAN+rVV10": 8.0}, "relaxed_work_of_separation_J_per_m2": {"r2SCAN": 6.34, "PBEsol": 6.74, "RPBE": 5.5, "r2SCAN+rVV10": 7.01}, "relaxed_work_of_separation_in_a_wider_cell_J_per_m2": {"r2SCAN": 4.69, "PBEsol": 5.16, "RPBE": 3.89, "r2SCAN+rVV10": 5.4}, "agreement_on_the_lowest_work": "The methods span 1.51 J/m², or 32% of their mean size.", "peak_traction_GPa": {"r2SCAN": 48.3, "PBEsol": 50.6, "RPBE": 43.9, "r2SCAN+rVV10": 49.9}, "agreement_on_the_traction": "The methods span 6.7 GPa, or 14% of their mean size.", "opening_at_the_peak_r2SCAN_ang": 0.6, "Griffith_toughness_r2SCAN_MPa_sqrt_m": [1.57, 1.64], "stiffness_along_the_normal_r2SCAN_GPa": 583, "cut": {"bonds_broken_in_the_cell": "4 Nb–C of 2.24 Å", "outermost_atoms": "1 Nb + 1 C on both faces", "gap_between_its_atomic_planes_ang": 1.58, "bonds_broken_per_nm2": 28.2, "rigid_work_per_broken_bond_r2SCAN_eV": 1.63}, "perfect_crystal_r2SCAN": {"space_group": "Fm-3m (225)", "conventional_cell_to_which_the_indices_refer": {"a_ang": 4.482}, "atoms": [{"element": "Nb", "neighbours_ang": "6 C at 2.241", "bader_charge_e": 1.83}, {"element": "C", "neighbours_ang": "6 Nb at 2.241", "bader_charge_e": -1.83}]}, "rigid_opening_r2SCAN": {"columns": ["opening_ang", "energy_J_per_m2", "traction_GPa", "largest_moment_muB"], "rows": ["0 | 0.0 | -0.07 | –", "0.15 | 0.206 | 25.6 | –", "0.3 | 0.711 | 40.3 | –", "0.45 | 1.376 | 47.0 | –", "0.6 | 2.096 | 48.3 | –", "0.8 | 3.034 | 44.9 | –", "1.05 | 4.067 | 37.2 | –", "1.4 | 5.168 | 26.2 | –", "1.9 | 6.169 | 14.7 | –", "2.6 | 6.863 | 6.29 | –", "3.6 | 7.226 | 1.83 | –", "apart | 7.355 | – | 0.15"]}, "starts_on_the_coarser_mesh_r2SCAN": [{"start": "the rigid cut", "work_J_per_m2": 6.34, "ended": "as the one given"}, {"start": "a shake of the best", "work_J_per_m2": 6.34}, {"start": "the potential's lowest", "cells": 2, "cut": "another, which is stepped", "work_J_per_m2": 4.69, "ended": "as the one given"}, {"start": "the potential's lowest", "cells": 2, "cut": "another, which is stepped", "work_J_per_m2": 5.96}], "relaxed_slab_r2SCAN": {"work_function_eV": 3.75, "outermost_atoms_of_either_face": [{"element": "C", "depth_ang": 0.0, "moved_outwards_ang": -0.01, "moved_sideways_ang": 0.0, "neighbours_ang": "2 Nb at 2.160, 2 Nb at 2.248", "bader_charge_e": -1.56}, {"element": "Nb", "depth_ang": 0.17, "moved_outwards_ang": -0.18, "moved_sideways_ang": 0.0, "neighbours_ang": "2 C at 2.084, 2 C at 2.248", "bader_charge_e": 1.52}, {"element": "Nb", "depth_ang": 1.47, "moved_outwards_ang": 0.1, "moved_sideways_ang": 0.0, "neighbours_ang": "2 C at 2.160, 2 C at 2.242, 2 C at 2.326", "bader_charge_e": 1.82}, {"element": "C", "depth_ang": 1.53, "moved_outwards_ang": 0.05, "moved_sideways_ang": 0.0, "neighbours_ang": "2 Nb at 2.084, 2 Nb at 2.242, 2 Nb at 2.261", "bader_charge_e": -1.8}], "structure": {"cell_ang": [[3.169, 0.0, 0.0], [0.0, 4.482, 0.0], [0.0, 0.0, 26.8]], "atoms_ang": ["Nb 3.169 4.482 6.434", "C 0.000 -2.241 6.263", "Nb 4.754 6.723 7.730", "C 1.585 0.000 7.788", "Nb 6.339 8.964 9.400", "C 3.169 2.241 9.433", "Nb 7.923 11.205 11.015", "C 4.754 4.482 10.984", "Nb 9.508 13.446 12.589", "C 6.339 6.723 12.589", "Nb 11.093 15.688 14.173", "C 7.923 8.964 14.173", "Nb 12.677 17.929 15.747", "C 9.508 11.205 15.778", "Nb 14.262 20.170 17.362", "C 11.093 13.446 17.329", "Nb 15.847 22.411 19.032", "C 12.677 15.688 18.974", "Nb 17.431 24.652 20.328", "C 14.262 17.929 20.499"]}}, "slab_in_the_wider_cell_r2SCAN": {"cell": "4.48 × 6.34 Å", "sort": "a stepped cut, which shares the atoms otherwise between the sides", "work_function_eV": 3.64, "outermost_atoms_of_either_face": [{"element": "C", "depth_ang": 0.0, "neighbours_ang": "2 Nb at 2.196, 2 Nb at 2.249", "bader_charge_e": -1.64}, {"element": "Nb", "depth_ang": 0.19, "neighbours_ang": "2 C at 2.018, 2 C at 2.249", "bader_charge_e": 1.71}, {"element": "C", "depth_ang": 1.47, "neighbours_ang": "1 Nb at 2.018, 1 Nb at 2.187, 2 Nb at 2.246, 1 Nb at 2.332", "bader_charge_e": -1.67}, {"element": "Nb", "depth_ang": 1.6, "neighbours_ang": "1 C at 2.106, 1 C at 2.196, 1 C at 2.227, 2 C at 2.246", "bader_charge_e": 1.69}], "structure": {"cell_ang": [[0.0, 4.482, 0.0], [-6.339, 0.0, 0.0], [0.0, 0.0, 28.3]], "atoms_ang": ["Nb 3.169 -4.484 6.507", "C 1.604 -4.484 7.782", "Nb 8.006 -6.725 7.916", "C 3.169 -2.242 6.313", "Nb 4.670 -6.725 7.916", "C 3.169 -6.725 9.393", "Nb 9.508 -8.966 9.511", "C 4.734 -4.484 7.782", "Nb 6.338 -8.966 9.268", "C 4.777 -8.966 11.001", "Nb 11.099 -11.207 10.996", "C 6.338 -6.725 9.392", "Nb 7.916 -11.207 10.996", "C 6.338 -11.207 12.588", "Nb 12.677 -13.448 12.588", "C 7.900 -8.966 11.001", "Nb 9.508 -13.448 12.588", "C 7.923 -13.448 14.173", "Nb 14.262 -15.689 14.173", "C 9.508 -11.207 12.588", "Nb 11.092 -15.689 14.173", "C 9.508 -15.689 15.757", "Nb 15.846 -17.930 15.757", "C 11.092 -13.448 14.173", "Nb 12.677 -17.930 15.757", "C 11.115 -17.930 17.344", "Nb 17.437 -20.171 17.349", "C 12.677 -15.689 15.757", "Nb 14.255 -20.171 17.349", "C 12.677 -20.171 18.953", "Nb 19.016 -22.412 19.078", "C 14.238 -17.930 17.344", "Nb 15.846 -22.412 18.834", "C 14.281 -22.412 20.563", "Nb 20.684 -24.653 20.430", "C 15.846 -20.171 18.953", "Nb 17.348 -24.653 20.430", "C 15.846 -24.653 22.032", "Nb 22.185 -26.894 21.838", "C 17.411 -22.412 20.563"]}}, "notes_on_the_results": {"doubts": ["From either of two starts, a single point for PBEsol's value kept under half the moments of the state that it repeats, so it may be another magnetic state's.", "From either of two starts, a single point for RPBE's value kept under half the moments of the state that it repeats, so it may be another magnetic state's.", "r²SCAN gave the host's atoms at the faces moments of up to 0.15 μB, though the crystal isn't a magnet. It tends to overstate metals' magnetism.", "The wider slab's relaxation reaches its held middle, whose bonds changed by up to 0.8% and whose forces reach 0.7 eV/Å. So a thicker slab may give a lower work."]}, "run_times": ["r²SCAN relaxation of the crystal, in VASP (2 atoms): 243 s on 16 vCPUs (AMD EPYC).", "a search of cuts and their faces on the learned potential PET-MAD (20 atoms): 118 s on 16 vCPUs (AMD EPYC).", "r²SCAN relaxation of a slab, in VASP (20 atoms): 2,221 s on 16 vCPUs (AMD EPYC).", "r²SCAN trial of moments, in VASP (20 atoms): 2,594 s on 16 vCPUs (AMD EPYC).", "r²SCAN relaxation of a slab, from a shake, in VASP (20 atoms): 3,242 s on 16 vCPUs (AMD EPYC).", "r²SCAN single point of the closed cell, in VASP (20 atoms): 925 s on 16 vCPUs (AMD EPYC).", "r²SCAN single point of a slab, in VASP, 2 runs (20 atoms): 691 to 10,646 s each on 16 vCPUs (AMD EPYC, Intel Xeon).", "r²SCAN single point of a partly opened cut, in VASP, 10 runs (20 atoms): 856 to 6,565 s each on 16 vCPUs (AMD EPYC, Intel Xeon).", "PBEsol relaxation of the crystal, in VASP (2 atoms): 25 s on 16 vCPUs (AMD EPYC).", "PBEsol single point of the closed cell, in VASP (20 atoms): 270 s on 16 vCPUs (Intel Xeon).", "PBEsol single point of a slab, in VASP, 3 runs (20 atoms): 448 to 1,234 s each on 16 vCPUs (AMD EPYC, Intel Xeon).", "PBEsol single point of a partly opened cut, in VASP (20 atoms): 722 s on 16 vCPUs (AMD EPYC).", "RPBE relaxation of the crystal, in VASP (2 atoms): 37 s on 16 vCPUs (AMD EPYC).", "RPBE single point of the closed cell, in VASP (20 atoms): 260 s on 16 vCPUs (Intel Xeon).", "RPBE single point of a slab, in VASP, 3 runs (20 atoms): 848 to 1,286 s each on 16 vCPUs (AMD EPYC).", "RPBE single point of a partly opened cut, in VASP (20 atoms): 636 s on 16 vCPUs (AMD EPYC).", "r²SCAN+rVV10 single point of the closed cell, in VASP (20 atoms): 801 s on 16 vCPUs (AMD EPYC).", "r²SCAN+rVV10 single point of a slab, in VASP, 2 runs (20 atoms): 903 to 2,282 s each on 16 vCPUs (AMD EPYC).", "r²SCAN+rVV10 single point of a partly opened cut, in VASP (20 atoms): 993 s on 16 vCPUs (AMD EPYC).", "a search of faces in a wider cell on the learned potential PET-MAD, 6 runs (40 atoms): 299 to 798 s each on 16 vCPUs (AMD EPYC, Intel Xeon).", "r²SCAN relaxation of a slab, in VASP, 3 runs (40 atoms): 1,065 to 6,951 s each on 32 vCPUs (AMD EPYC).", "r²SCAN trial of moments, in VASP (40 atoms): 2,520 s on 32 vCPUs (AMD EPYC).", "r²SCAN single point of a slab, in VASP, 2 runs (40 atoms): 2,357 to 2,425 s each on 32 vCPUs (AMD EPYC).", "PBEsol single point of a slab, in VASP, 2 runs (40 atoms): 864 to 1,803 s each on 32 vCPUs (AMD EPYC).", "RPBE single point of a slab, in VASP, 2 runs (40 atoms): 1,496 to 1,610 s each on 32 vCPUs (AMD EPYC).", "r²SCAN+rVV10 single point of a slab, in VASP, 2 runs (40 atoms): 2,215 to 2,380 s each on 32 vCPUs (AMD EPYC, Intel Xeon).", "r²SCAN phonons and stiffness of the unstrained crystal, in VASP (32 atoms): 1,512 s on 32 vCPUs (AMD EPYC)."]}